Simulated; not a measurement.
{"material": "amorphous Hf₄₀Si₃₆Al₂₄ oxynitride with 45% N", "family": "amorphous high-κ oxides", "design": {"base": "Al", "second": "Si", "second_percent": 36, "third": "Hf", "third_percent": 40, "fourth": null, "fourth_percent": 0, "nitrogen": 45}, "nominal_atomic_percent": {"Al": 9.47, "Hf": 15.78, "N": 27.25, "O": 33.3, "Si": 14.2}, "method": "One cell of this glass, which learned potentials quenched from the melt and DFT then relaxed. One cell's values scatter about the glass's. Springs kept the hot anions from pairing. So fast a quench leaves more disorder than a real glass has, and the composition may really crystallise or unmix. VASP then calculated the cells in r²SCAN+rVV10 at one k-point, without spin. A cell counts as relaxed if no force is over 0.15 eV/Å. A learned potential proposes how the ions follow a strain or a field, and directions in which it slides are pinned. That can leave one cell's modulus a fifth too high. The moduli are Voigt's averages, an upper bound. Neighbours are counted within 1.32 times the cation's usual distance to its three nearest anions, and their means are over the cations. The mean bond length averages each kind of bond's median. The formation energy is from the elements' crystals and molecules, whose runs had their own cutoff and k-meshes, with no correction. The electrons' responses are plain r²SCAN's. The spectrum is of independent electrons on a finer mesh, with the empty bands raised by HSE06's shift. Tauc's line is fitted where α is 30,000 to 200,000 per cm, and no gap is given where it ends well below the cells' lowest transitions. The index is at 633 nm, from ε∞ in a finite field, with that spectrum's dispersion.", "check_against_measurements": {"summary": "Against measurements on dense films and bulk glasses of oxides and oxynitrides, this method's mean error, and its root-mean-square error in a change, were: density 1% low and 5% (45 cases); Young's modulus 18% low and 21% (29 cases); index 1% high and 3% (34 cases); dielectric constant κ 3% low and 37% (76 cases); Tauc gap 13% low and 23% (31 cases, and 1 with no value). Over amorphous materials of all sorts, they were 1% high and 2% for 50 bond lengths, and 1% high and 13% for 53 coordination numbers. No formation energy or thermal conductivity was compared.", "properties": {"density": {"bar": "met", "least_change_taken_as_resolved": "12%"}, "Young's modulus": {"bar": "missed, with an error in a change of 21% (23% among films), against a bar of 11% and 64% for predicting no change", "least_change_taken_as_resolved": "26%"}, "refractive index": {"bar": "missed, with an error in a change of 4.1% among films, against a bar of 3.5% and 19% for predicting no change", "least_change_taken_as_resolved": "7%"}, "dielectric constant κ": {"bar": "missed, with an error in a change of 37% (45% among films), against a bar of 15% and 90% for predicting no change", "least_change_taken_as_resolved": "57%"}, "Tauc gap": {"bar": "missed, with an error in a change of 23%, against a bar of 9% and 39% for predicting no change", "least_change_taken_as_resolved": "26%"}, "mean bond length": {"bar": "missed, with an error in a change of 2.7% among films, against a bar of 2% and 22% for predicting no change", "least_change_taken_as_resolved": "4%"}, "mean coordination number": {"bar": "missed, with an error in a change of 13% (15% among films), against a bar of 10% and 69% for predicting no change", "least_change_taken_as_resolved": "17%"}}}, "atoms_in_the_cell": {"Al": 10, "Hf": 16, "N": 28, "O": 35, "Si": 15}, "density_g_per_cm3": 5.946, "youngs_modulus_gpa": 154.681, "mean_coordination": 4.707, "mean_bond_length_angstrom": 1.93, "formation_energy_ev_per_atom": -2.391, "static_dielectric_constant": 12.44, "refractive_index": 2.062, "tauc_gap_ev": 3.749, "bulk_modulus_gpa": 110.609, "shear_modulus_gpa": 61.046, "electronic_dielectric_constant": 4.095, "hse06_gap_between_levels_at_gamma_ev": 3.827, "failures": [], "structure_from_the_learned_potential": {"cubic_cell_side_angstrom": 10.822, "positions_angstrom": {"Al": [[3.879, 7.791, 9.817], [0.336, 7.277, 10.132], [9.723, 4.354, 6.956], [4.537, 3.841, 0.585], [4.351, 9.341, 5.394], [1.183, 9.68, 9.079], [8.846, 2.94, 4.737], [7.046, 9.707, 3.122], [8.144, 7.076, 1.839], [5.521, 2.249, 8.963]], "Hf": [[2.516, 1.234, 0.189], [1.491, 3.796, 5.969], [1.832, 7.404, 7.393], [8.131, 0.748, 9.117], [2.735, 4.738, 9.05], [5.685, 1.06, 0.772], [9.757, 9.804, 6.732], [0.889, 4.51, 0.84], [2.356, 7.341, 4.159], [10.324, 9.969, 1.448], [4.904, 6.303, 6.839], [3.612, 0.217, 8.082], [8.352, 3.484, 0.161], [3.144, 2.336, 3.259], [0.358, 2.133, 8.978], [6.506, 0.527, 5.822]], "N": [[0.529, 0.884, 1.237], [8.407, 1.108, 5.267], [6.907, 1.987, 10.262], [0.954, 6.511, 0.798], [0.404, 8.817, 7.649], [5.214, 10.011, 7.182], [1.198, 8.8, 2.615], [6.088, 10.011, 1.52], [6.685, 6.317, 5.551], [1.738, 3.166, 10.236], [10.376, 4.235, 5.158], [4.469, 7.537, 0.767], [4.114, 2.248, 1.441], [1.538, 3.216, 2.506], [0.669, 6.231, 3.363], [1.75, 0.576, 9.081], [2.3, 0.512, 3.61], [8.845, 10.354, 2.9], [7.679, 9.503, 8.7], [5.415, 4.922, 1.838], [5.949, 9.912, 4.569], [4.451, 0.868, 9.847], [0.008, 10.508, 5.111], [7.375, 3.973, 4.055], [9.319, 7.314, 9.884], [0.435, 3.604, 7.659], [1.425, 6.298, 8.99], [3.573, 7.581, 5.955]], "O": [[0.569, 9.027, 10.556], [2.784, 10.397, 6.08], [6.118, 7.51, 7.791], [3.473, 9.03, 3.727], [7.635, 4.91, 9.739], [3.091, 10.367, 1.226], [5.566, 4.216, 6.344], [8.937, 10.05, 10.732], [3.501, 6.271, 3.071], [7.419, 7.844, 3.324], [3.034, 4.806, 7.064], [3.415, 3.542, 4.943], [6.752, 1.46, 7.786], [9.453, 2.125, 9.947], [5.252, 1.89, 5.021], [9.223, 6.65, 4.765], [5.338, 8.931, 9.771], [7.267, 7.955, 0.425], [8.139, 3.779, 6.391], [4.178, 2.179, 7.389], [2.856, 8.903, 8.822], [8.035, 5.335, 1.768], [9.293, 5.759, 7.796], [7.098, 2.891, 1.728], [9.71, 7.839, 1.863], [8.255, 8.747, 5.831], [9.828, 0.61, 7.959], [10.028, 4.765, 10.264], [1.022, 6.333, 5.788], [1.55, 1.855, 5.757], [10.04, 3.34, 1.484], [10.085, 1.907, 3.595], [4.679, 3.722, 9.63], [3.237, 5.111, 0.593], [4.072, 6.388, 8.78]], "Si": [[5.725, 8.675, 0.597], [8.372, 8.663, 10.042], [0.171, 2.214, 2.226], [7.814, 7.445, 4.961], [6.881, 4.338, 2.48], [1.604, 0.341, 5.171], [8.997, 5.733, 9.368], [10.602, 5.854, 4.696], [4.545, 2.966, 5.986], [7.012, 4.669, 5.528], [9.506, 0.399, 4.181], [4.188, 6.093, 1.628], [0.439, 7.318, 2.122], [6.125, 9.037, 8.216], [2.525, 9.903, 2.667]]}}, "structure_relaxed_by_dft": {"cubic_cell_side_angstrom": 10.791, "positions_angstrom": {"Al": [[3.862, 7.781, 9.804], [0.33, 7.265, 10.093], [9.739, 4.33, 6.948], [4.486, 3.829, 0.577], [4.333, 9.309, 5.392], [1.175, 9.658, 9.025], [8.829, 2.92, 4.739], [7.032, 9.676, 3.109], [8.096, 7.039, 1.816], [5.51, 2.249, 8.941]], "Hf": [[2.529, 1.213, 0.194], [1.527, 3.85, 5.891], [1.891, 7.334, 7.407], [8.126, 0.751, 9.099], [2.687, 4.678, 9.005], [5.715, 1.118, 0.815], [9.745, 9.744, 6.734], [0.9, 4.531, 0.86], [2.335, 7.323, 4.153], [10.288, 9.941, 1.435], [4.88, 6.259, 6.826], [3.617, 0.221, 8.084], [8.324, 3.488, 0.177], [3.143, 2.328, 3.289], [0.37, 2.129, 8.946], [6.484, 0.529, 5.799]], "N": [[0.516, 0.885, 1.242], [8.388, 1.106, 5.271], [6.914, 2.003, 10.215], [0.979, 6.536, 0.793], [0.433, 8.751, 7.599], [5.19, 9.946, 7.134], [1.172, 8.774, 2.634], [6.083, 10.007, 1.512], [6.659, 6.293, 5.529], [1.728, 3.145, 10.231], [10.338, 4.209, 5.14], [4.455, 7.515, 0.77], [4.084, 2.238, 1.452], [1.534, 3.211, 2.534], [0.661, 6.182, 3.341], [1.761, 0.578, 9.049], [2.314, 0.492, 3.564], [8.827, 10.312, 2.897], [7.663, 9.469, 8.641], [5.366, 4.887, 1.847], [5.923, 9.888, 4.545], [4.459, 0.885, 9.835], [0.026, 10.493, 5.117], [7.35, 3.939, 4.063], [9.282, 7.301, 9.858], [0.53, 3.606, 7.621], [1.378, 6.232, 8.98], [3.577, 7.556, 5.929]], "O": [[0.531, 9.024, 10.499], [2.79, 10.378, 6.06], [6.098, 7.443, 7.808], [3.473, 8.98, 3.708], [7.607, 4.901, 9.712], [3.068, 10.283, 1.185], [5.581, 4.189, 6.364], [8.874, 10.042, 10.705], [3.469, 6.242, 3.071], [7.37, 7.808, 3.297], [3.044, 4.854, 7.017], [3.45, 3.616, 4.912], [6.704, 1.426, 7.76], [9.425, 2.153, 9.898], [5.209, 1.883, 4.994], [9.192, 6.636, 4.731], [5.314, 8.926, 9.741], [7.231, 7.932, 0.417], [8.141, 3.757, 6.4], [4.133, 2.198, 7.371], [2.841, 8.882, 8.807], [7.979, 5.293, 1.766], [9.282, 5.739, 7.766], [7.022, 2.843, 1.738], [9.658, 7.799, 1.856], [8.234, 8.735, 5.787], [9.843, 0.574, 7.961], [10.001, 4.766, 10.253], [1.021, 6.292, 5.775], [1.636, 1.903, 5.624], [10.006, 3.352, 1.494], [10.043, 1.902, 3.592], [4.651, 3.721, 9.597], [3.195, 5.101, 0.588], [3.971, 6.405, 8.731]], "Si": [[5.694, 8.674, 0.597], [8.332, 8.645, 10.0], [0.168, 2.221, 2.229], [7.779, 7.424, 4.93], [6.826, 4.3, 2.496], [1.624, 0.345, 5.13], [8.97, 5.724, 9.34], [10.561, 5.825, 4.678], [4.533, 2.974, 5.972], [7.014, 4.65, 5.538], [9.486, 0.39, 4.184], [4.163, 6.077, 1.629], [0.42, 7.299, 2.126], [6.102, 8.989, 8.177], [2.522, 9.848, 2.646]]}}, "run_times": ["melt and quench on the learned potential PET-MAD-S 1.6 (with VASP's single points, to correct its pressure), 6 runs (99 to 104 atoms): 3,444 to 11,661 s each on 4 vCPUs (AMD EPYC, Intel Xeon).", "r²SCAN+rVV10 relaxation in VASP, 6 runs (99 to 104 atoms): 190 to 596 s each on 16 vCPUs (AMD EPYC, Intel Xeon).", "r²SCAN response to a field in VASP, 4 runs (99 to 104 atoms): 1,277 to 1,743 s each on 16 vCPUs (AMD EPYC).", "r²SCAN+rVV10 force constants in VASP, 4 runs (99 to 104 atoms): 533 to 805 s each on 16 vCPUs (AMD EPYC).", "r²SCAN+rVV10 elastic constants in VASP, 6 runs (99 to 104 atoms): 571 to 1,376 s each on 16 vCPUs (AMD EPYC, Intel Xeon).", "HSE06 levels in VASP, 4 runs (99 to 104 atoms): 117 to 164 s each on 16 vCPUs (AMD EPYC, Intel Xeon).", "r²SCAN optical spectrum in VASP, 4 runs (99 to 104 atoms): 472 to 1,000 s each on 16 vCPUs (AMD EPYC, Intel Xeon)."]}